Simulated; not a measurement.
{"material": "AgNbO₃/La₀.₅Bi₀.₅ScO₃ on AgNbO₃(001)", "family": "junctions of perovskite oxides", "design": {"substrate": "AgNbO3", "face": "001", "first": "AgNbO3", "second": "La0.5Bi0.5ScO3"}, "junction": "AgNbO₃/La₀.₅Bi₀.₅ScO₃ on AgNbO₃(001)", "structure": "perovskite", "substrate": "AgNbO₃", "face": "(001)", "method": {"program": "dft", "version": "0.2.0 for most permittivities and relaxations of superlattices", "settings": "PAW at 520 eV. Each layer is relaxed in r²SCAN as a strained bulk crystal. Its band edges are those of a dielectric-dependent hybrid, which is PBE0 with its share of exact exchange set once to the inverse of the layer's electronic permittivity in r²SCAN. r²SCAN adds the shifts from a finer k-mesh and from spin–orbit coupling. The potentials at the atoms of an r²SCAN superlattice line up the two layers, whose middles are held while the interfaces relax, and the barriers are the mean of its two interfaces'."}, "check_against_measurements": {"summary": "The barrier for holes was compared with five measured junctions (Schafranek et al., 2011; Treske et al., 2015; Baniecki et al., 2017; Kim et al., 2019; Hoffmann et al., 2026), which are too few for a verdict. Two of the five are photoemission values that their authors think 0.3 and 0.4 eV too small, and two more junctions were left out since laboratories disagree. Its mean error was 0.58 eV in a value, more than the measured values' mean size of 0.34 eV, and 0.43 eV in a change between two junctions, which beats predicting no change (0.73 eV) only through one of the five. Two barriers calculated as 1.1 eV were measured as 0.16 and 0.30 eV, and one calculated as −0.54 eV as 0.15 eV. HSE06, which hadn't been chosen beforehand, did better on the same five, with 0.37 eV in a value and 0.16 eV in a change. The barrier for electrons did worse than predicting no change, with a mean error of 1.2 eV on six junctions, whose values were derived from valence offsets and gaps, or from tunnelling fits that their authors call underestimates (Kim et al., 2017 and 2019; Cho et al., 2021). Alloys and the gaps are unchecked.", "properties": {"barrier for holes": {"bar": "missed, with too few cases, an error in a change of 0.43 eV, against a bar of 0.35 and 0.73 for predicting no change, and an error in a value of 0.58 eV, against a bar of 0.17", "least_change_taken_as_resolved": "0.75 eV"}}, "failed": {"barrier for electrons": "an error in a change of 0.83 eV, against a bar of 0.13 and 0.27 for predicting no change"}}, "warnings": "An alloy is one small ordered cell, the interfaces are undoped, and the atoms don't vibrate. Whether a layer could be grown, or would relax its strain, separate or take another structure, is untested. Each bulk layer keeps a centre of inversion, so a ferroelectric is calculated unpolarised. The superlattice's free planes can polarise. In five junctions with a titanate, barring their moves in the plane changed the r²SCAN line-up by up to 0.05 eV. Relaxed in the DFT code's r²SCAN, eleven alloys' lattice constants lay from 0.1% below to 0.8% above the interpolated ones, so an alloy's strains can be out by that much. Two B cations in equal amounts are in rock-salt order, whose gap may be far from a random alloy's. The layers share an AO plane at one interface and a BO₂ plane at the other, and the barriers are the mean of the two. Those planes leave no charge even where the cations' valences differ, so any electron gas is left out.", "definitions": "The barrier for electrons is the second layer's conduction edge less the first's, and that for holes is the first's valence edge less the second's. Of the four methods, the last is the result, and the only one that the check against measurements speaks of. The substrate only sets the lattice in the plane. Strain is positive under tension, against a lattice that in an alloy is interpolated linearly between calculated ones.", "barriers_from_the_first_layer_into_the_second_eV": {"r²SCAN": {"electrons": 2.152, "holes": -0.212}, "HSE06": {"electrons": 2.213, "holes": -0.577}, "dielectric-dependent hybrid": {"electrons": 2.291, "holes": -0.185}, "that hybrid with spin–orbit coupling": {"electrons": 1.621, "holes": -0.122}}, "calculated_alignment": "staggered (type II)", "layers": [{"material": "AgNbO₃", "is_an_ordered_model_of_an_alloy": false, "strains_along_the_cell_vectors_in_the_plane_percent": [0.0, 0.0], "principal_strains_in_the_plane_percent": [-0.0, -0.0], "strain_along_the_growth_percent": 0.13, "mean_bonds_A": {"Nb–O": 1.994}, "mean_B_O_B_angles_degrees": {"in the plane": 159.8, "across the plane": 162.0}, "electronic_permittivity_r2scan": 7.18, "share_of_exact_exchange": 0.139, "orbitals_of_the_edges_r2scan": {"valence": {"O 2p": 0.429, "Ag 4d": 0.57}, "conduction": {"Nb 4d": 0.999}}, "gap_eV": {"r²SCAN": 1.54, "HSE06": 2.551, "dielectric-dependent hybrid": 2.328, "that hybrid with spin–orbit coupling": 2.263}, "structure_before_relaxing_A": {"symbols": ["O", "O", "O", "O", "O", "O", "O", "O", "O", "O", "O", "O", "Nb", "Nb", "Nb", "Nb", "Ag", "Ag", "Ag", "Ag"], "cell": [[5.555, 0.0, 0.0], [0.0, 5.555, 0.0], [0.0, 0.0, 7.856]], "positions": [[1.249875, 1.527625, -0.196399], [4.027375, 1.249875, 0.196399], [1.527625, 4.305125, -0.196399], [4.305125, 4.027375, 0.196399], [0.277752, 0.0, 1.964], [2.499748, 2.7775, 1.964], [1.249875, 1.527625, 4.124399], [4.027375, 1.249875, 3.731601], [1.527625, 4.305125, 4.124399], [4.305125, 4.027375, 3.731601], [-0.277752, 0.0, 5.892], [3.055252, 2.7775, 5.892], [0.0, 0.0, 0.0], [2.7775, 2.7775, 0.0], [0.0, 0.0, 3.928], [2.7775, 2.7775, 3.928], [2.7775, 0.0, 1.964], [0.0, 2.7775, 1.964], [2.7775, 0.0, 5.892], [0.0, 2.7775, 5.892]]}, "structure_after_relaxing_A": {"symbols": ["O", "O", "O", "O", "O", "O", "O", "O", "O", "O", "O", "O", "Nb", "Nb", "Nb", "Nb", "Ag", "Ag", "Ag", "Ag"], "cell": [[5.555, 0.0, 0.0], [0.0, 5.555, 0.0], [0.0, 0.0, 7.865881]], "positions": [[1.192891, 1.581412, 7.648283], [3.970391, 1.196088, 0.217598], [1.584609, 4.358912, 7.648283], [4.362109, 3.973588, 0.217598], [0.306231, 0.05318, 1.96647], [2.471269, 2.83068, 1.96647], [1.192891, 1.581412, 4.150538], [3.970391, 1.196088, 3.715343], [1.584609, 4.358912, 4.150538], [4.362109, 3.973588, 3.715343], [5.248769, -0.05318, 5.899411], [3.083731, 2.72432, 5.899411], [0.0, -0.0, 0.0], [2.7775, 2.7775, 0.0], [0.0, -0.0, 3.932941], [2.7775, 2.7775, 3.932941], [2.779173, -0.045873, 1.96647], [-0.001673, 2.731627, 1.96647], [2.775827, 0.045873, 5.899411], [0.001673, 2.823373, 5.899411]]}}, {"material": "La₀.₅Bi₀.₅ScO₃", "is_an_ordered_model_of_an_alloy": true, "strains_along_the_cell_vectors_in_the_plane_percent": [-2.8, -2.8], "principal_strains_in_the_plane_percent": [-2.8, -2.8], "strain_along_the_growth_percent": 2.83, "mean_bonds_A": {"Sc–O": 2.091}, "mean_B_O_B_angles_degrees": {"in the plane": 144.7, "across the plane": 150.0}, "electronic_permittivity_r2scan": 5.34, "share_of_exact_exchange": 0.187, "orbitals_of_the_edges_r2scan": {"valence": {"O 2p": 0.782, "La 5d": 0.007, "La 4f": 0.011, "Bi 6s": 0.18, "Bi 6p": 0.014}, "conduction": {"O 2s": 0.063, "O 2p": 0.141, "Sc 3d": 0.197, "La 5d": 0.021, "La 4f": 0.027, "Bi 6p": 0.535}}, "gap_eV": {"r²SCAN": 3.48, "HSE06": 4.187, "dielectric-dependent hybrid": 4.435, "that hybrid with spin–orbit coupling": 3.762}, "structure_before_relaxing_A": {"symbols": ["O", "O", "O", "O", "O", "O", "O", "O", "O", "O", "O", "O", "Sc", "Sc", "Sc", "Sc", "La", "Bi", "La", "Bi"], "cell": [[5.555, 0.0, 0.0], [0.0, 5.555, 0.0], [0.0, 0.0, 8.220877]], "positions": [[1.249875, 1.527625, -0.205528], [4.027375, 1.249875, 0.205528], [1.527625, 4.305125, -0.205528], [4.305125, 4.027375, 0.205528], [0.277742, 0.0, 2.055219], [2.499758, 2.7775, 2.055219], [1.249875, 1.527625, 4.315966], [4.027375, 1.249875, 3.904911], [1.527625, 4.305125, 4.315966], [4.305125, 4.027375, 3.904911], [-0.277742, 0.0, 6.165658], [3.055242, 2.7775, 6.165658], [0.0, 0.0, 0.0], [2.7775, 2.7775, 0.0], [0.0, 0.0, 4.110438], [2.7775, 2.7775, 4.110438], [2.7775, 0.0, 2.055219], [0.0, 2.7775, 2.055219], [2.7775, 0.0, 6.165658], [0.0, 2.7775, 6.165658]]}, "structure_after_relaxing_A": {"symbols": ["O", "O", "O", "O", "O", "O", "O", "O", "O", "O", "O", "O", "Sc", "Sc", "Sc", "Sc", "La", "Bi", "La", "Bi"], "cell": [[5.555, 0.0, 0.0], [0.0, 5.555, 0.0], [0.0, 0.0, 8.310392]], "positions": [[1.089844, 1.689644, 7.793517], [3.824677, 1.059402, 0.336095], [1.730323, 4.495598, 7.974298], [4.465156, 3.865356, 0.516875], [0.490784, 0.165229, 2.077598], [2.190331, 2.878118, 2.077598], [1.089844, 1.689644, 4.672072], [3.824677, 1.059402, 3.819101], [1.730323, 4.495598, 4.491291], [4.465156, 3.865356, 3.638321], [5.064216, -0.165229, 6.232794], [3.364669, 2.676882, 6.232794], [-0.0, 0.0, 0.0], [2.7775, 2.7775, 0.0], [-0.0, 0.0, 4.155196], [2.7775, 2.7775, 4.155196], [2.835008, -0.208105, 2.077598], [-0.055203, 2.59509, 2.077598], [2.719992, 0.208105, 6.232794], [0.055203, 2.95991, 6.232794]]}}], "superlattice": {"thicknesses_A": {"AgNbO₃": 21.6, "La₀.₅Bi₀.₅ScO₃": 27.0}, "atoms_held": [1, 3, 6, 8, 11, 14, 17, 20, 23, 26, 29, 31, 34, 36, 39, 42, 45, 48, 51, 53, 56, 59, 63, 66, 70, 73, 76, 79, 82, 85, 89, 92, 95, 98, 102, 105, 108, 111, 115, 118], "structure_before_relaxing_A": {"symbols": ["O", "O", "O", "O", "O", "O", "O", "O", "O", "O", "O", "O", "O", "O", "O", "O", "O", "O", "O", "O", "O", "O", "O", "O", "O", "O", "O", "O", "O", "O", "O", "O", "O", "Nb", "Nb", "Nb", "Nb", "Nb", "Nb", "Nb", "Nb", "Nb", "Nb", "Nb", "Ag", "Ag", "Ag", "Ag", "Ag", "Ag", "Ag", "Ag", "Ag", "Ag", "Ag", "O", "O", "O", "O", "O", "O", "O", "O", "O", "O", "O", "O", "O", "O", "O", "O", "O", "O", "O", "O", "O", "O", "O", "O", "O", "O", "O", "O", "O", "O", "O", "O", "O", "O", "O", "O", "O", "O", "O", "Sc", "Sc", "Sc", "Sc", "Sc", "Sc", "Sc", "Sc", "Sc", "Sc", "Sc", "Sc", "Sc", "La", "La", "La", "Bi", "Bi", "Bi", "La", "La", "La", "La", "Bi", "Bi", "Bi"], "cell": [[5.555, 0.0, 0.0], [0.0, 5.555, 0.0], [0.0, 0.0, 48.639947]], "positions": [[1.192891, 1.581412, 48.422349], [1.192891, 1.581412, 7.648283], [1.192891, 1.581412, 15.514164], [3.970391, 1.196088, 8.083479], [3.970391, 1.196088, 15.94936], [1.584609, 4.358912, 48.422349], [1.584609, 4.358912, 7.648283], [1.584609, 4.358912, 15.514164], [4.362109, 3.973588, 8.083479], [4.362109, 3.973588, 15.94936], [0.306231, 0.05318, 1.96647], [0.306231, 0.05318, 9.832351], [0.306231, 0.05318, 17.698232], [2.471269, 2.83068, 1.96647], [2.471269, 2.83068, 9.832351], [2.471269, 2.83068, 17.698232], [1.192891, 1.581412, 4.150538], [1.192891, 1.581412, 12.016419], [1.192891, 1.581412, 19.8823], [3.970391, 1.196088, 3.715343], [3.970391, 1.196088, 11.581224], [3.970391, 1.196088, 19.447105], [1.584609, 4.358912, 4.150538], [1.584609, 4.358912, 12.016419], [1.584609, 4.358912, 19.8823], [4.362109, 3.973588, 3.715343], [4.362109, 3.973588, 11.581224], [4.362109, 3.973588, 19.447105], [5.248769, 5.50182, 5.899411], [5.248769, 5.50182, 13.765292], [3.083731, 2.72432, 5.899411], [3.083731, 2.72432, 13.765292], [3.083731, 2.72432, 21.631173], [0.0, 0.0, -0.0], [0.0, 0.0, 7.865881], [0.0, 0.0, 15.731762], [2.7775, 2.7775, 7.865881], [2.7775, 2.7775, 15.731762], [0.0, 0.0, 3.932941], [0.0, 0.0, 11.798822], [0.0, 0.0, 19.664703], [2.7775, 2.7775, 3.932941], [2.7775, 2.7775, 11.798822], [2.7775, 2.7775, 19.664703], [2.779173, 5.509127, 1.96647], [2.779173, 5.509127, 9.832351], [2.779173, 5.509127, 17.698232], [5.553327, 2.731627, 1.96647], [5.553327, 2.731627, 9.832351], [5.553327, 2.731627, 17.698232], [2.775827, 0.045873, 5.899411], [2.775827, 0.045873, 13.765292], [0.001673, 2.823373, 5.899411], [0.001673, 2.823373, 13.765292], [0.001673, 2.823373, 21.631173], [1.089844, 1.689644, 23.191896], [1.089844, 1.689644, 31.502288], [1.089844, 1.689644, 39.81268], [3.824677, 1.059402, 24.044866], [3.824677, 1.059402, 32.355258], [3.824677, 1.059402, 40.66565], [3.824677, 1.059402, 0.336095], [1.730323, 4.495598, 23.372677], [1.730323, 4.495598, 31.683069], [1.730323, 4.495598, 39.993461], [4.465156, 3.865356, 24.225646], [4.465156, 3.865356, 32.536038], [4.465156, 3.865356, 40.84643], [4.465156, 3.865356, 0.516875], [0.490784, 0.165229, 25.786369], [0.490784, 0.165229, 34.096761], [0.490784, 0.165229, 42.407153], [2.190331, 2.878118, 25.786369], [2.190331, 2.878118, 34.096761], [2.190331, 2.878118, 42.407153], [1.089844, 1.689644, 28.380843], [1.089844, 1.689644, 36.691235], [1.089844, 1.689644, 45.001627], [3.824677, 1.059402, 27.527872], [3.824677, 1.059402, 35.838264], [3.824677, 1.059402, 44.148656], [1.730323, 4.495598, 28.200062], [1.730323, 4.495598, 36.510454], [1.730323, 4.495598, 44.820846], [4.465156, 3.865356, 27.347092], [4.465156, 3.865356, 35.657484], [4.465156, 3.865356, 43.967876], [5.064216, 5.389771, 21.631173], [5.064216, 5.389771, 29.941565], [5.064216, 5.389771, 38.251957], [5.064216, 5.389771, 46.562349], [3.364669, 2.676882, 29.941565], [3.364669, 2.676882, 38.251957], [3.364669, 2.676882, 46.562349], [-0.0, 0.0, 23.708771], [-0.0, 0.0, 32.019163], [-0.0, 0.0, 40.329555], [2.7775, 2.7775, 23.708771], [2.7775, 2.7775, 32.019163], [2.7775, 2.7775, 40.329555], [2.7775, 2.7775, -0.0], [-0.0, 0.0, 27.863967], [-0.0, 0.0, 36.174359], [-0.0, 0.0, 44.484751], [2.7775, 2.7775, 27.863967], [2.7775, 2.7775, 36.174359], [2.7775, 2.7775, 44.484751], [2.835008, 5.346895, 25.786369], [2.835008, 5.346895, 34.096761], [2.835008, 5.346895, 42.407153], [5.499797, 2.59509, 25.786369], [5.499797, 2.59509, 34.096761], [5.499797, 2.59509, 42.407153], [2.719992, 0.208105, 21.631173], [2.719992, 0.208105, 29.941565], [2.719992, 0.208105, 38.251957], [2.719992, 0.208105, 46.562349], [0.055203, 2.95991, 29.941565], [0.055203, 2.95991, 38.251957], [0.055203, 2.95991, 46.562349]]}, "structure_after_relaxing_A": {"symbols": ["O", "O", "O", "O", "O", "O", "O", "O", "O", "O", "O", "O", "O", "O", "O", "O", "O", "O", "O", "O", "O", "O", "O", "O", "O", "O", "O", "O", "O", "O", "O", "O", "O", "Nb", "Nb", "Nb", "Nb", "Nb", "Nb", "Nb", "Nb", "Nb", "Nb", "Nb", "Ag", "Ag", "Ag", "Ag", "Ag", "Ag", "Ag", "Ag", "Ag", "Ag", "Ag", "O", "O", "O", "O", "O", "O", "O", "O", "O", "O", "O", "O", "O", "O", "O", "O", "O", "O", "O", "O", "O", "O", "O", "O", "O", "O", "O", "O", "O", "O", "O", "O", "O", "O", "O", "O", "O", "O", "O", "Sc", "Sc", "Sc", "Sc", "Sc", "Sc", "Sc", "Sc", "Sc", "Sc", "Sc", "Sc", "Sc", "La", "La", "La", "Bi", "Bi", "Bi", "La", "La", "La", "La", "Bi", "Bi", "Bi"], "cell": [[5.555, 0.0, 0.0], [0.0, 5.555, 0.0], [0.0, 0.0, 48.639947]], "positions": [[1.138491, 1.488391, 48.113011], [1.192891, 1.581412, 7.648283], [1.178204, 1.585014, 15.467084], [3.970391, 1.196088, 8.083479], [3.955086, 1.183735, 15.93093], [1.561373, 4.362279, 48.151341], [1.584609, 4.358912, 7.648283], [1.607072, 4.390953, 15.546745], [4.362109, 3.973588, 8.083479], [4.376434, 3.939326, 15.963084], [0.381337, 0.102013, 1.943866], [0.306231, 0.05318, 9.832351], [0.298362, 0.125556, 17.691497], [2.416926, 2.879959, 2.037122], [2.471269, 2.83068, 9.832351], [2.444528, 2.731882, 17.688099], [1.184203, 1.623039, 4.17786], [1.192891, 1.581412, 12.016419], [1.229093, 1.522747, 20.016565], [3.979892, 1.168623, 3.686055], [3.970391, 1.196088, 11.581224], [3.899303, 1.105268, 19.537557], [1.627776, 4.409977, 4.179727], [1.584609, 4.358912, 12.016419], [1.649518, 4.398974, 19.87128], [4.425347, 3.971084, 3.696868], [4.362109, 3.973588, 11.581224], [4.402199, 3.935867, 19.309558], [5.236162, 5.505609, 5.901639], [5.248769, 5.50182, 13.765292], [3.083698, 2.729566, 5.907601], [3.083731, 2.72432, 13.765292], [3.164254, 2.806854, 21.555063], [-0.009978, -0.002787, 0.076476], [0.0, 0.0, 7.865881], [-0.164779, -0.030697, 15.756968], [2.7775, 2.7775, 7.865881], [2.613959, 2.791536, 15.696257], [0.182415, 0.041947, 4.013635], [0.0, 0.0, 11.798822], [-0.024039, 0.123984, 19.679964], [2.969177, 2.762908, 3.87211], [2.7775, 2.7775, 11.798822], [2.840408, 2.93165, 19.641232], [2.843646, 5.441257, 1.930751], [2.779173, 5.509127, 9.832351], [2.703879, 5.576497, 17.661217], [5.614772, 2.738512, 1.91888], [5.553327, 2.731627, 9.832351], [5.571251, 2.706431, 17.681122], [2.817028, 0.04309, 5.925679], [2.775827, 0.045873, 13.765292], [0.030841, 2.856815, 5.90967], [0.001673, 2.823373, 13.765292], [-0.022331, 2.919419, 21.901565], [1.189926, 1.608004, 23.248556], [1.089844, 1.689644, 31.502288], [1.088935, 1.686371, 39.807984], [3.857469, 1.063879, 23.935381], [3.824677, 1.059402, 32.355258], [3.817756, 1.053627, 40.659457], [3.899416, 0.972035, 0.097561], [1.807009, 4.553106, 23.505882], [1.730323, 4.495598, 31.683069], [1.727129, 4.492966, 39.991853], [4.438757, 3.904461, 24.314435], [4.465156, 3.865356, 32.536038], [4.460536, 3.864455, 40.853749], [4.567283, 3.819662, 0.109335], [0.482047, 0.156809, 25.804619], [0.490784, 0.165229, 34.096761], [0.477713, 0.154483, 42.39311], [2.208159, 2.867709, 25.801807], [2.190331, 2.878118, 34.096761], [2.189971, 2.871864, 42.393194], [1.101649, 1.695185, 28.392409], [1.089844, 1.689644, 36.691235], [1.09215, 1.666414, 44.961467], [3.837337, 1.068964, 27.539443], [3.824677, 1.059402, 35.838264], [3.80782, 1.032231, 44.168098], [1.746858, 4.507335, 28.194759], [1.730323, 4.495598, 36.510454], [1.723468, 4.489889, 44.773054], [4.485721, 3.86366, 27.373039], [4.465156, 3.865356, 35.657484], [4.471505, 3.844016, 44.000634], [5.198015, 5.325301, 21.561566], [5.069495, 5.39372, 29.947141], [5.064216, 5.389771, 38.251957], [5.108407, 5.343849, 46.557436], [3.368047, 2.681617, 29.9496], [3.364669, 2.676882, 38.251957], [3.301204, 2.682112, 46.539361], [0.045087, -0.016014, 23.755594], [0.0, 0.0, 32.019163], [-0.004844, 0.000169, 40.320726], [2.756419, 2.794173, 23.726645], [2.7775, 2.7775, 32.019163], [2.776713, 2.774355, 40.322635], [2.783182, 2.783748, 0.026412], [0.009729, 0.008892, 27.874299], [0.0, 0.0, 36.174359], [0.011191, 0.01098, 44.44712], [2.787024, 2.784872, 27.873025], [2.7775, 2.7775, 36.174359], [2.743959, 2.759834, 44.471239], [2.849938, 5.36899, 25.783158], [2.835008, 5.346895, 34.096761], [2.83017, 5.340288, 42.39902], [5.508624, 2.62123, 25.802522], [5.499797, 2.59509, 34.096761], [5.499995, 2.603553, 42.416312], [2.721972, 0.242245, 21.800403], [2.724588, 0.211894, 29.944285], [2.719992, 0.208105, 38.251957], [2.710313, 0.194964, 46.491047], [0.056882, 2.963203, 29.944087], [0.055203, 2.95991, 38.251957], [-0.036819, 3.029709, 46.58454]]}}, "run_times": ["r²SCAN relaxation of a strained layer in the DFT code, 4 runs (20 atoms): 25 to 151 s each on 16 vCPUs (AMD EPYC, Intel Xeon).", "r²SCAN bands and permittivity of a strained layer in the DFT code, 2 runs (20 atoms): 60 to 139 s each on 16 vCPUs (AMD EPYC, Intel Xeon).", "r²SCAN, HSE06, dielectric-dependent hybrid and spin–orbit levels of a strained layer in the DFT code, 2 runs (20 atoms): 115 to 167 s each on 16 vCPUs (AMD EPYC).", "r²SCAN relaxation of the superlattice (120 atoms): 393 s on 16 vCPUs (Intel Xeon)."]}